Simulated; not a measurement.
{"formula": "Pt2ZnAl", "space_group": "P4/mmm", "property": "relaxed structure and formation energy", "method": {"name": "r²SCAN", "program": "our DFT code", "known_error": "On alloys and other crystals with few anions or none in our tests, it missed measured formation enthalpies by 0.05 eV per atom and volumes by 1.5% on average. Its competing phases and elements may have used any of our builds. Put on one zero, their energies agreed within 0.13 meV per atom in nine of ten, but about one magnetic run in fifty ended in another state."}, "notes": ["A learned potential took the relaxation's first steps, and DFT finished it. No distortion of lower symmetry was looked for, except any that an order of spins or orbitals brings, so the crystal may be unstable against one.", "The values with spin–orbit coupling rest on a further run, with no atom moved. All the others leave it out. In our tests on six compounds, our DFT code and VASP differed by 0.01 eV per atom on average in the coupling's effect on the formation energy.", "The hull is built from a list of measured and predicted phases of these elements, in the same method. Most of those were relaxed by a learned potential and then loosely by DFT, which in a few left the potential's cell as it was.", "In our tests the cohesive energies of 22 transition metals missed by 0.4 eV per atom on average, and a compound carries its elements' errors in proportion.", "The states at the Fermi level are averaged over about 0.1 eV.", "The formation energy is relative to fcc Pt, hcp Zn and fcc Al."], "values": {"formation_energy_eV_per_atom": -0.837, "energy_above_hull_meV_per_atom": 40, "cohesive_energy_eV_per_atom": 4.94, "band_gap_eV": 0.0, "states_at_fermi_level_per_eV_per_atom": 0.21, "unenhanced_sommerfeld_coefficient_mJ_per_K2_per_mol_of_atoms": 0.49, "density_g_per_cm3": 14.09, "volume_Å3_per_atom": 14.22, "magnetic_order": "none", "formation_energy_with_spin_orbit_eV_per_atom": -0.806, "band_gap_with_spin_orbit_eV": 0.0, "states_at_fermi_level_with_spin_orbit_per_eV_per_atom": 0.21, "dimensions_of_bonding": 3, "is_polar": false, "nearest_neighbours_Å": {"Pt–Al": 2.67, "Pt–Zn": 2.67}, "neighbours": {"Pt": "4 Zn at 2.67 Å, 4 Al at 2.67 Å and 4 Pt at 2.83 Å [cuboctahedron]", "Zn": "8 Pt at 2.67 Å and 4 Al at 2.83 Å [cuboctahedron]", "Al": "8 Pt at 2.67 Å and 4 Zn at 2.83 Å [cuboctahedron]"}, "shortest_distances_of_other_pairs_Å": {"Zn–Zn": 3.55, "Al–Al": 3.55}, "lowest_mixture_of_other_formulas": [{"formula": "Pt6Zn5Al", "space_group": "Immm", "share_of_atoms": 0.6, "formation_energy_eV_per_atom": -0.721, "structure_is_from": "Alexandria"}, {"formula": "PtAl", "space_group": "P2_13", "share_of_atoms": 0.4, "formation_energy_eV_per_atom": -1.11, "structure_is_from": "the Materials Project"}], "energy_above_that_mixture_meV_per_atom": 40}, "structure": {"cell": {"a": 4.004, "c": 3.548}, "sites": [["Pt", "2e", 0, 0.5, 0.5], ["Zn", "1a", 0, 0, 0], ["Al", "1c", 0.5, 0.5, 0]], "relaxed_in": "r²SCAN", "before_relaxation": {"source": "a calculated one from the Alexandria database", "space_group": "P4/mmm", "cell": {"a": 4.031, "c": 3.598}, "sites": [["Pt", "2e", 0, 0.5, 0.5], ["Zn", "1a", 0, 0, 0], ["Al", "1c", 0.5, 0.5, 0]]}}, "notes_on_the_results": {"notes": ["Another structure of this formula, one from Alexandria in space group P4/mmm too but with its atoms arranged differently, lies 24 meV per atom below the crystal. That structure has a formation energy of −0.860 eV per atom and 14.3 Å³ per atom, and is listed with 4 atoms in its primitive cell. On its own mesh of k-points, that structure's gap is zero in r²SCAN.", "No lower state came from starting with parallel spins."]}, "run_times": {"relaxation_and_ground_state": ["The learned potential PET-MAD, first guess at the structure, which DFT may not use (4 atoms): 11 s on 4 vCPUs (Intel Xeon).", "Our DFT code, r²SCAN single point, 4 runs (4 atoms): from 5 s (144 k-points, spin-polarised) to 16 s (504 k-points, spin-polarised, light settings) on 4 vCPUs (Intel Xeon), summing to 39 s.", "Our DFT code, r²SCAN relaxation (4 atoms, 686 k-points, 6 steps): 12 s on 4 vCPUs (Intel Xeon).", "Our DFT code, r²SCAN relaxation (4 atoms, 3,718 k-points, 6 steps): 22 s on 16 vCPUs (Intel Xeon).", "Our DFT code, r²SCAN single point with band energies (4 atoms, 768 k-points, bands at 328 k-points): 10 s on 4 vCPUs (Intel Xeon).", "Our DFT code, r²SCAN single point with density of states (4 atoms, 2,662 k-points): 26 s on 4 vCPUs (Intel Xeon).", "Our DFT code, r²SCAN+SOC single point with density of states (4 atoms, 2,662 k-points): 8 s on 16 vCPUs (AMD EPYC).", "Together these used 15 vCPU-minutes."]}}